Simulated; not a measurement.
{"material": "amorphous Al₆₈Mg₃₂ oxynitride with 17% N", "family": "amorphous high-κ oxides", "design": {"base": "Al", "second": "Mg", "second_percent": 32, "third": null, "third_percent": 0, "fourth": null, "fourth_percent": 0, "nitrogen": 17}, "nominal_atomic_percent": {"Al": 30.42, "Mg": 14.32, "N": 9.39, "O": 45.86}, "method": "One cell of this glass, which learned potentials quenched from the melt and DFT then relaxed. One cell's values scatter about the glass's. Springs kept the hot anions from pairing. So fast a quench leaves more disorder than a real glass has, and the composition may really crystallise or unmix. VASP then calculated the cells in r²SCAN+rVV10 at one k-point, without spin. A cell counts as relaxed if no force is over 0.15 eV/Å. A learned potential proposes how the ions follow a strain or a field, and directions in which it slides are pinned. That can leave one cell's modulus a fifth too high. The moduli are Voigt's averages, an upper bound. Neighbours are counted within 1.32 times the cation's usual distance to its three nearest anions, and their means are over the cations. The mean bond length averages each kind of bond's median. The formation energy is from the elements' crystals and molecules, whose runs had their own cutoff and k-meshes, with no correction. The electrons' responses are plain r²SCAN's. The spectrum is of independent electrons on a finer mesh, with the empty bands raised by HSE06's shift. Tauc's line is fitted where α is 30,000 to 200,000 per cm, and no gap is given where it ends well below the cells' lowest transitions. The index is at 633 nm, from ε∞ in a finite field, with that spectrum's dispersion.", "check_against_measurements": {"summary": "Against measurements on dense films and bulk glasses of oxides and oxynitrides, this method's mean error, and its root-mean-square error in a change, were: density 1% low and 5% (45 cases); Young's modulus 18% low and 21% (29 cases); index 1% high and 3% (34 cases); dielectric constant κ 3% low and 37% (76 cases); Tauc gap 13% low and 23% (31 cases, and 1 with no value). Over amorphous materials of all sorts, they were 1% high and 2% for 50 bond lengths, and 1% high and 13% for 53 coordination numbers. No formation energy or thermal conductivity was compared.", "properties": {"density": {"bar": "met", "least_change_taken_as_resolved": "12%"}, "Young's modulus": {"bar": "missed, with an error in a change of 21% (23% among films), against a bar of 11% and 64% for predicting no change", "least_change_taken_as_resolved": "26%"}, "refractive index": {"bar": "missed, with an error in a change of 4.1% among films, against a bar of 3.5% and 19% for predicting no change", "least_change_taken_as_resolved": "7%"}, "dielectric constant κ": {"bar": "missed, with an error in a change of 37% (45% among films), against a bar of 15% and 90% for predicting no change", "least_change_taken_as_resolved": "57%"}, "Tauc gap": {"bar": "missed, with an error in a change of 23%, against a bar of 9% and 39% for predicting no change", "least_change_taken_as_resolved": "26%"}, "mean bond length": {"bar": "missed, with an error in a change of 2.7% among films, against a bar of 2% and 22% for predicting no change", "least_change_taken_as_resolved": "4%"}, "mean coordination number": {"bar": "missed, with an error in a change of 13% (15% among films), against a bar of 10% and 69% for predicting no change", "least_change_taken_as_resolved": "17%"}}}, "atoms_in_the_cell": {"Al": 31, "Mg": 14, "N": 9, "O": 47}, "density_g_per_cm3": 2.95, "youngs_modulus_gpa": 132.333, "mean_coordination": 4.267, "mean_bond_length_angstrom": 1.873, "formation_energy_ev_per_atom": -2.808, "bulk_modulus_gpa": 115.922, "shear_modulus_gpa": 50.519, "failures": [], "structure_from_the_learned_potential": {"cubic_cell_side_angstrom": 10.497, "positions_angstrom": {"Al": [[9.753, 8.901, 4.471], [7.615, 6.601, 0.33], [4.992, 4.849, 0.77], [4.941, 7.506, 9.651], [6.992, 0.109, 2.651], [3.404, 2.393, 7.047], [1.417, 0.108, 3.807], [0.829, 3.128, 9.028], [2.846, 1.071, 9.88], [5.705, 0.162, 10.256], [6.719, 8.097, 4.274], [4.24, 3.831, 8.949], [5.512, 1.714, 4.956], [1.643, 2.534, 1.708], [1.946, 7.226, 5.781], [9.264, 6.439, 5.608], [4.682, 7.756, 6.525], [1.166, 4.486, 6.245], [8.438, 9.904, 0.053], [9.658, 0.871, 2.269], [4.638, 3.335, 2.884], [8.556, 0.828, 5.095], [7.995, 6.059, 3.267], [7.424, 4.036, 9.112], [7.439, 2.528, 1.216], [2.195, 8.628, 8.429], [3.099, 10.229, 5.644], [0.211, 0.563, 9.719], [7.25, 6.538, 7.689], [5.399, 8.001, 1.63], [2.061, 7.961, 2.732]], "Mg": [[0.284, 1.514, 6.569], [1.895, 5.123, 3.066], [10.488, 6.178, 8.117], [9.759, 4.386, 0.784], [9.717, 8.888, 7.52], [8.383, 3.87, 6.106], [10.113, 3.411, 3.741], [4.045, 0.504, 2.405], [4.268, 6.449, 3.628], [5.318, 4.784, 5.912], [8.111, 1.34, 8.346], [2.024, 6.137, 10.31], [5.88, 10.453, 6.876], [10.273, 8.414, 1.387]], "N": [[7.131, 0.642, 0.856], [0.641, 9.08, 3.22], [8.461, 7.58, 4.285], [1.411, 2.046, 10.444], [5.764, 6.52, 0.536], [4.246, 1.057, 6.135], [3.013, 8.631, 6.656], [10.027, 10.41, 0.779], [8.596, 10.482, 3.498]], "O": [[8.713, 7.29, 7.193], [9.458, 2.317, 5.355], [5.664, 7.353, 8.026], [1.854, 10.317, 9.04], [8.85, 4.958, 4.336], [0.2, 7.647, 5.63], [4.117, 0.559, 0.437], [4.209, 3.948, 7.212], [0.749, 4.019, 1.981], [1.5, 0.479, 5.543], [7.686, 3.092, 7.727], [6.972, 1.137, 5.758], [5.943, 3.474, 1.662], [5.68, 1.152, 3.279], [1.85, 5.919, 6.952], [3.217, 7.594, 9.437], [5.778, 4.071, 9.669], [10.201, 1.829, 8.463], [8.385, 8.178, 0.456], [9.053, 10.155, 8.892], [7.859, 5.797, 9.219], [6.322, 0.4, 8.662], [8.834, 2.501, 2.316], [3.257, 2.328, 2.419], [1.636, 3.016, 7.269], [4.415, 6.404, 5.54], [1.333, 4.064, 4.605], [8.321, 3.296, 10.402], [8.472, 5.716, 1.593], [9.47, 10.08, 5.97], [0.459, 4.796, 9.543], [3.685, 2.134, 8.792], [6.23, 9.037, 2.805], [0.752, 1.473, 2.895], [7.061, 5.388, 6.427], [5.502, 8.933, 0.05], [3.125, 10.104, 3.832], [3.792, 7.929, 2.274], [3.94, 4.922, 2.419], [1.26, 7.031, 1.415], [5.222, 3.399, 4.545], [5.89, 8.788, 5.703], [6.243, 6.561, 3.395], [9.968, 4.993, 6.625], [3.465, 4.761, 10.217], [0.606, 7.95, 8.604], [2.287, 6.791, 4.065]]}}, "structure_relaxed_by_dft": {"cubic_cell_side_angstrom": 10.497, "positions_angstrom": {"Al": [[9.747, 8.902, 4.457], [7.613, 6.596, 0.325], [4.997, 4.844, 0.772], [4.942, 7.509, 9.658], [6.995, 0.13, 2.648], [3.397, 2.4, 7.043], [1.423, 0.103, 3.817], [0.825, 3.12, 9.03], [2.842, 1.072, 9.885], [5.703, 0.157, 10.267], [6.713, 8.129, 4.262], [4.239, 3.827, 8.955], [5.512, 1.718, 4.963], [1.646, 2.529, 1.718], [1.939, 7.227, 5.78], [9.252, 6.443, 5.602], [4.681, 7.753, 6.526], [1.164, 4.49, 6.251], [8.434, 9.897, 0.048], [9.664, 0.872, 2.266], [4.651, 3.317, 2.883], [8.555, 0.826, 5.086], [7.984, 6.069, 3.26], [7.428, 4.032, 9.109], [7.448, 2.537, 1.216], [2.194, 8.624, 8.432], [3.105, 10.235, 5.654], [0.215, 0.557, 9.721], [7.249, 6.538, 7.687], [5.41, 7.979, 1.65], [2.056, 7.943, 2.726]], "Mg": [[0.274, 1.511, 6.566], [1.911, 5.103, 3.075], [10.478, 6.18, 8.117], [9.773, 4.4, 0.784], [9.712, 8.893, 7.516], [8.387, 3.868, 6.105], [10.11, 3.414, 3.739], [4.056, 0.486, 2.408], [4.264, 6.446, 3.621], [5.314, 4.783, 5.92], [8.111, 1.335, 8.355], [2.032, 6.138, 10.304], [5.879, 10.457, 6.884], [10.276, 8.42, 1.383]], "N": [[7.142, 0.655, 0.852], [0.65, 9.073, 3.216], [8.45, 7.583, 4.282], [1.399, 2.039, 10.452], [5.764, 6.511, 0.526], [4.249, 1.067, 6.14], [3.012, 8.629, 6.662], [10.023, 10.406, 0.779], [8.605, 10.469, 3.491]], "O": [[8.711, 7.289, 7.193], [9.455, 2.318, 5.346], [5.667, 7.356, 8.027], [1.86, 10.312, 9.039], [8.843, 4.964, 4.331], [0.196, 7.644, 5.618], [4.113, 0.557, 0.444], [4.202, 3.957, 7.218], [0.749, 4.015, 1.99], [1.502, 0.478, 5.555], [7.699, 3.082, 7.726], [6.974, 1.128, 5.751], [5.958, 3.482, 1.666], [5.682, 1.176, 3.278], [1.85, 5.923, 6.952], [3.219, 7.593, 9.439], [5.784, 4.053, 9.671], [10.201, 1.821, 8.463], [8.374, 8.174, 0.458], [9.048, 10.151, 8.889], [7.857, 5.793, 9.216], [6.323, 0.394, 8.669], [8.839, 2.499, 2.322], [3.263, 2.318, 2.418], [1.625, 3.023, 7.272], [4.431, 6.408, 5.526], [1.328, 4.061, 4.611], [8.334, 3.304, 10.402], [8.473, 5.714, 1.59], [9.473, 10.083, 5.966], [0.459, 4.792, 9.541], [3.665, 2.139, 8.79], [6.208, 9.075, 2.803], [0.755, 1.466, 2.901], [7.062, 5.38, 6.432], [5.509, 8.928, 0.062], [3.133, 10.112, 3.847], [3.789, 7.923, 2.274], [3.944, 4.908, 2.424], [1.251, 7.021, 1.405], [5.223, 3.403, 4.552], [5.881, 8.795, 5.702], [6.23, 6.612, 3.338], [9.966, 4.996, 6.62], [3.467, 4.759, 10.225], [0.601, 7.95, 8.596], [2.284, 6.782, 4.066]]}}, "run_times": ["melt and quench on the learned potential PET-MAD-S 1.6 (with VASP's single points, to correct its pressure), 6 runs (96 to 101 atoms): 5,294 to 5,699 s each on 4 vCPUs (AMD EPYC).", "r²SCAN+rVV10 relaxation in VASP, 6 runs (96 to 101 atoms): 172 to 317 s each on 16 vCPUs (AMD EPYC, Intel Xeon).", "r²SCAN response to a field in VASP, 4 runs (96 to 101 atoms): 393 to 835 s each on 16 vCPUs (AMD EPYC, Intel Xeon).", "r²SCAN+rVV10 force constants in VASP, 4 runs (96 to 101 atoms): 337 to 1,218 s each on 16 vCPUs (AMD EPYC, Intel Xeon).", "r²SCAN+rVV10 elastic constants in VASP, 6 runs (96 to 101 atoms): 493 to 762 s each on 16 vCPUs (AMD EPYC, Intel Xeon).", "HSE06 levels in VASP, 4 runs (96 to 101 atoms): 76 to 155 s each on 16 vCPUs (AMD EPYC, Intel Xeon).", "r²SCAN optical spectrum in VASP, 4 runs (96 to 101 atoms): 322 to 430 s each on 16 vCPUs (AMD EPYC)."]}